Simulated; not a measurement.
{"formula": "NaTeO2Cl", "space_group": "P2_1/m", "property": "orbital make-up of the electronic states", "method": {"name": "r²SCAN, with Löwdin's projections of the states", "program": "our DFT code", "known_error": "In our tests on 61 crystals, our DFT code and VASP agreed within 0.05 eV on a centre and 1 point on a share nine times in ten, but another choice of orbitals often changes a share by 10 to 60% of itself, and typically moves a centre by 0.1 eV, or by 0.3 for an early metal's d and 0.7 for a metal's p."}, "notes": ["Our DFT code projects the states on free atoms' orbitals, made orthogonal by Löwdin's method, and our own script averages over energy, so counts and shares are approximate.", "A shell's centre is the mean energy of the middle 80% of its filled states, over all its element's atoms, and its marks are the means around their 10% and 90% points. Its count includes its share of the bonds, so a formally empty shell has one too.", "What a shell has below the lowest energy that is counted, as in the 2s bands of N, O and F, is left out, so its count can be short.", "Energies are from the valence-band top, and states are counted down to −12 eV, or −17 for Te 5s. A shell may have gaps between its marks, so its centre is a mean and needn't be a level. Weight in a distant band can pull a mark far out, and the centre too.", "The shares of the highest filled and the lowest empty state are means over any states that are degenerate with them. Those within 0.3 eV can differ, since a flatter band nearby can outweigh that state.", "The rest of the states lies in shells that aren't named, such as most elements' outer s, or in no orbital, as between the atoms. Most metals' empty p shells aren't projected on, so their neighbours' counts and shares take in part of that weight.", "These states are calculated without spin–orbit coupling, which would split Te 5p.", "The remaining notes are on the crystal's structure and ground state.", "The gap in r²SCAN is typically 20 to 30% too narrow, by our tests."], "structure": {"cell": {"a": 6.115, "b": 4.024, "c": 7.603, "beta": 101.53}, "sites": [["Na", "2e", 0.2014, 0.25, 0.4475], ["Te", "2e", 0.1607, 0.25, 0.8948], ["Cl", "2e", 0.5678, 0.25, 0.2885], ["O", "2e", 0.9315, 0.25, 0.055], ["O", "2e", 0.9756, 0.25, 0.676]], "relaxed_in": "r²SCAN", "starting_structure": "a calculated one, made by putting other elements into a structure from the Materials Project or the Crystallography Open Database and relaxing it with the learned potential PET-OMat"}, "values": {"filled_shells": {"Te 5s": {"electrons_per_atom": 1.4, "centre_eV": -8.28, "lower_mark_eV": -10.8, "upper_mark_eV": -0.8}, "Te 5p": {"electrons_per_atom": 1.9, "centre_eV": -4.14, "lower_mark_eV": -6.8, "upper_mark_eV": -1.3}, "Cl 3p": {"electrons_per_atom": 5.7, "centre_eV": -1.08, "lower_mark_eV": -2.3, "upper_mark_eV": -0.4}, "O 2p": {"electrons_per_atom": 5.0, "centre_eV": -2.65, "lower_mark_eV": -6.6, "upper_mark_eV": -0.8}}, "shares_within_0.3_eV_of_the_valence_band_top_percent": {"Cl 3p": 53, "O 2p": 29, "Te 5s": 10, "Te 5p": 6, "the rest": 2}, "shares_within_0.3_eV_of_the_conduction_band_bottom_percent": {"Te 5p": 64, "O 2p": 12, "Cl 3p": 6, "the rest": 19}, "shares_of_the_highest_filled_state_percent": {"Cl 3p": 45, "O 2p": 33, "Te 5s": 12, "Te 5p": 7, "the rest": 2}, "shares_of_the_lowest_empty_state_percent": {"Te 5p": 65, "O 2p": 9, "Cl 3p": 5, "the rest": 21}}, "ground_state": {"method": "r²SCAN", "program": "our DFT code", "energy_above_hull_meV_per_atom": 23, "magnetic_order": "none"}, "run_times": {"this_property": ["Our DFT code, r²SCAN single point with density of states (10 atoms, 120 k-points, 1,120-point k-mesh for the density of states): 27 s on 16 vCPUs (Intel Xeon)."]}}